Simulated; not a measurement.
{"series": "Crystals of Os with 2 ligands bound by 5 C", "what_changes": "the ligands, or the crystal's form", "about": "These values are gathered from the members' own records, and the series may have further members that aren't given here. A pair of members is compared in the methods that have both. The methods disagree on it if two put it in opposite orders, each by more than any stated margin, and it's otherwise too close to tell if one is within that margin. Signs are counted likewise. A percentage is null where the mean size is within the margin. Agreement between methods doesn't show that they're right.", "quantities": [{"quantity": "the static energy of sublimation, in kJ/mol", "methods_and_checks": ["Plane-wave PAW DFT in VASP 6.6.1, at 520 eV, without spin–orbit coupling. rev-vdW-DF2 relaxed the crystal, with its cell and in its starting symmetry unless a mode at Γ proved clearly unstable, and the free molecule. r²SCAN-D4, r²SCAN+rVV10 and, in all but the dearest crystals, PBE0-D4 are single points on those structures. The compound is taken to stay this crystal and to evaporate whole: melting, other crystal forms, the loss of a ligand and decomposition weren't calculated, so a value doesn't show that it can be sublimed. In a check against measurements, rev-vdW-DF2 met our marks for enthalpies and temperatures, but missed our mark for changes between like compounds. They're mostly halides, carbonyls, cyclopentadienyls and β-diketonates, with no amide or alkoxide. Some vibrations, single points and gases' shapes were redone after its first scores. On 69 measured crystals the enthalpy's mean error was 13% in rev-vdW-DF2, 13% in r²SCAN-D4, 19% in r²SCAN+rVV10 and 11% in PBE0-D4, with biases of +8%, +3%, +17% and +3%. Part of that is the measurements', as two of one compound differ by 13% on average, in the 39 that have several. In rev-vdW-DF2 the change between 92 like pairs was off by 14 kJ/mol (81% of its mean size), with the right sign in 40 of the 53 changes of 10 kJ/mol or more. On 29, the kelvins at which a measured pressure is reached were off by 8%, 12%, 8% and 12%, in that order of methods, and the pressures by a mean 1.0, 1.6, 1.0 and 1.7 powers of ten. For the 16 metal-organics, hypothetical packings included, log10 of the calculated pressure over the measured one averaged +1.2, +1.9, +0.1 and +2.4, and 9 M(acac)3's entropies of sublimation were 12 to 20% too high, which r²SCAN+rVV10's high enthalpies offset. Hypothetical packings were off by 24% in 25 enthalpies and 15% in 6 temperatures, in rev-vdW-DF2. The worst temperature, ZrBr4's, was off by -44%."], "members": [{"member": "Os(C5H5)2 (C5H5 is c1cc[cH-]c1) in Pnma, hypothetical, packed as its analogue in COD 7201823", "rev-vdW-DF2": 94.3, "r²SCAN-D4": 88.1, "r²SCAN+rVV10": 100.7, "PBE0-D4": 88.4}, {"member": "Os(C7H7O)(C5H5) (C7H7O is CC([O-])=C1C=CC=C1; C5H5 is c1cc[cH-]c1) in P2_1/c, hypothetical, packed as its analogue in COD 4338088", "rev-vdW-DF2": 115.8, "r²SCAN-D4": 107.4, "r²SCAN+rVV10": 122.2, "PBE0-D4": 106.5}, {"member": "Os(C5H4Br)(C5H5) (C5H4Br is Brc1ccc[cH-]1; C5H5 is c1cc[cH-]c1) in P2_1/m, hypothetical, packed as its analogue in COD 1513767", "rev-vdW-DF2": 102.0, "r²SCAN-D4": 91.5, "r²SCAN+rVV10": 106.8, "PBE0-D4": 95.3}, {"member": "Os(C5Me5)(C10H11) (C5Me5 is Cc1c(C)c(C)[c-](C)c1C; C10H11 is [CH2-]C(C)=Cc1ccccc1) in P2_1/c, hypothetical, packed as its analogue in COD 7017103", "rev-vdW-DF2": 121.1, "r²SCAN-D4": 108.0, "r²SCAN+rVV10": 125.7, "PBE0-D4": 104.1}, {"member": "Os(C5Me5)(C11H11) (C5Me5 is Cc1c(C)c(C)[c-](C)c1C; C11H11 is Cc1ccc(C)[c-]2cccc12) in P2_1/c, hypothetical, packed as its analogue in COD 2012734", "rev-vdW-DF2": 122.3, "r²SCAN-D4": 109.8, "r²SCAN+rVV10": 128.1, "PBE0-D4": 104.7}, {"member": "Os(C12H13)(C5Me5) (C12H13 is CC1(C)C=CC=C2C=CC=C[C-]21; C5Me5 is Cc1c(C)c(C)[c-](C)c1C) in P2_1/c, hypothetical, packed as its analogue in COD 4081548", "rev-vdW-DF2": 116.1, "r²SCAN-D4": 103.2, "r²SCAN+rVV10": 121.2, "PBE0-D4": 99.9}, {"member": "Os(C14H15)(C5Me5) (C14H15 is Cc1c2c(c(C)[c-]3cccc13)CCC2; C5Me5 is Cc1c(C)c(C)[c-](C)c1C) in P-1, hypothetical, packed as its analogue in COD 2201337", "note": "Free Os(C14H15)(C5Me5) has 1 mode under 15 cm⁻¹ in size. Unless it's only a group's turning, such a mode swings too far in the harmonic model, and each may overstate the pressure two to four times.", "rev-vdW-DF2": 137.9, "r²SCAN-D4": 122.0, "r²SCAN+rVV10": 142.3, "PBE0-D4": 118.3}, {"member": "Os(C11H17)(C7H5F6) (C11H17 is CCc1c(C)c(C)[c-](C)c1C; C7H5F6 is C=C(C=C([CH2-])C(F)(F)F)C(F)(F)F) in P2_1, hypothetical, packed as its analogue in COD 8100669", "rev-vdW-DF2": 111.8, "r²SCAN-D4": 99.8, "r²SCAN+rVV10": 124.0, "PBE0-D4": 88.5}], "agreement": {"margin": 2.0, "all methods": {"on_each_member's_sign": {"agree": 8, "disagree": 0}, "on_each_pair's_order": {"agree": 19, "disagree": 3, "too_close_to_tell": 6}}, "r²SCAN-D4 against rev-vdW-DF2": {"on_each_member's_sign": {"agree": 8, "disagree": 0}, "on_each_pair's_order": {"agree": 25, "disagree": 0, "too_close_to_tell": 3}, "mean_difference": -11.4, "mean_absolute_difference_as_percent_of_the_mean_size": 9.9, "mean_absolute_difference_in_changes_between_members_as_percent_of_their_mean_size": 22.8}, "r²SCAN+rVV10 against rev-vdW-DF2": {"on_each_member's_sign": {"agree": 8, "disagree": 0}, "on_each_pair's_order": {"agree": 23, "disagree": 1, "too_close_to_tell": 4}, "mean_difference": 6.21, "mean_absolute_difference_as_percent_of_the_mean_size": 5.4, "mean_absolute_difference_in_changes_between_members_as_percent_of_their_mean_size": 15.9}, "PBE0-D4 against rev-vdW-DF2": {"on_each_member's_sign": {"agree": 8, "disagree": 0}, "on_each_pair's_order": {"agree": 22, "disagree": 2, "too_close_to_tell": 4}, "mean_difference": -14.4, "mean_absolute_difference_as_percent_of_the_mean_size": 12.5, "mean_absolute_difference_in_changes_between_members_as_percent_of_their_mean_size": 48.7}}}, {"quantity": "the temperature at which the crystal's vapour pressure is 133 Pa, in K", "methods_and_checks": ["Plane-wave PAW DFT in VASP 6.6.1, at 520 eV, without spin–orbit coupling. rev-vdW-DF2 relaxed the crystal, with its cell and in its starting symmetry unless a mode at Γ proved clearly unstable, and the free molecule. r²SCAN-D4, r²SCAN+rVV10 and, in all but the dearest crystals, PBE0-D4 are single points on those structures. The compound is taken to stay this crystal and to evaporate whole: melting, other crystal forms, the loss of a ligand and decomposition weren't calculated, so a value doesn't show that it can be sublimed. Every method shares rev-vdW-DF2's harmonic vibrations. The crystal has no thermal expansion or disorder, which overstates the entropy of sublimation and the pressure. The gas is ideal, with one conformer and any mirror image. Above its melting point the real pressure is the liquid's, which is lower. In a check against measurements, rev-vdW-DF2 met our marks for enthalpies and temperatures, but missed our mark for changes between like compounds. They're mostly halides, carbonyls, cyclopentadienyls and β-diketonates, with no amide or alkoxide. Some vibrations, single points and gases' shapes were redone after its first scores. On 69 measured crystals the enthalpy's mean error was 13% in rev-vdW-DF2, 13% in r²SCAN-D4, 19% in r²SCAN+rVV10 and 11% in PBE0-D4, with biases of +8%, +3%, +17% and +3%. Part of that is the measurements', as two of one compound differ by 13% on average, in the 39 that have several. In rev-vdW-DF2 the change between 92 like pairs was off by 14 kJ/mol (81% of its mean size), with the right sign in 40 of the 53 changes of 10 kJ/mol or more. On 29, the kelvins at which a measured pressure is reached were off by 8%, 12%, 8% and 12%, in that order of methods, and the pressures by a mean 1.0, 1.6, 1.0 and 1.7 powers of ten. For the 16 metal-organics, hypothetical packings included, log10 of the calculated pressure over the measured one averaged +1.2, +1.9, +0.1 and +2.4, and 9 M(acac)3's entropies of sublimation were 12 to 20% too high, which r²SCAN+rVV10's high enthalpies offset. Hypothetical packings were off by 24% in 25 enthalpies and 15% in 6 temperatures, in rev-vdW-DF2. The worst temperature, ZrBr4's, was off by -44%."], "members": [{"member": "Os(C5H5)2 (C5H5 is c1cc[cH-]c1) in Pnma, hypothetical, packed as its analogue in COD 7201823", "rev-vdW-DF2": 371.0, "r²SCAN-D4": 345.0, "r²SCAN+rVV10": 398.0, "PBE0-D4": 346.0}, {"member": "Os(C7H7O)(C5H5) (C7H7O is CC([O-])=C1C=CC=C1; C5H5 is c1cc[cH-]c1) in P2_1/c, hypothetical, packed as its analogue in COD 4338088", "rev-vdW-DF2": 398.0, "r²SCAN-D4": 367.0, "r²SCAN+rVV10": 421.0, "PBE0-D4": 363.0}, {"member": "Os(C5H4Br)(C5H5) (C5H4Br is Brc1ccc[cH-]1; C5H5 is c1cc[cH-]c1) in P2_1/m, hypothetical, packed as its analogue in COD 1513767", "rev-vdW-DF2": 370.0, "r²SCAN-D4": 329.0, "r²SCAN+rVV10": 389.0, "PBE0-D4": 344.0}, {"member": "Os(C14H15)(C5Me5) (C14H15 is Cc1c2c(c(C)[c-]3cccc13)CCC2; C5Me5 is Cc1c(C)c(C)[c-](C)c1C) in P-1, hypothetical, packed as its analogue in COD 2201337", "note": "Free Os(C14H15)(C5Me5) has 1 mode under 15 cm⁻¹ in size. Unless it's only a group's turning, such a mode swings too far in the harmonic model, and each may overstate the pressure two to four times.", "rev-vdW-DF2": 452.0, "r²SCAN-D4": 398.0, "r²SCAN+rVV10": 468.0, "PBE0-D4": 385.0}], "agreement": {"margin": 5.0, "all methods": {"on_each_member's_sign": {"agree": 4, "disagree": 0}, "on_each_pair's_order": {"agree": 5, "disagree": 0, "too_close_to_tell": 1}}, "r²SCAN-D4 against rev-vdW-DF2": {"on_each_member's_sign": {"agree": 4, "disagree": 0}, "on_each_pair's_order": {"agree": 5, "disagree": 0, "too_close_to_tell": 1}, "mean_difference": -38.0, "mean_absolute_difference_as_percent_of_the_mean_size": 9.6, "mean_absolute_difference_in_changes_between_members_as_percent_of_their_mean_size": 34.4}, "r²SCAN+rVV10 against rev-vdW-DF2": {"on_each_member's_sign": {"agree": 4, "disagree": 0}, "on_each_pair's_order": {"agree": 5, "disagree": 0, "too_close_to_tell": 1}, "mean_difference": 21.2, "mean_absolute_difference_as_percent_of_the_mean_size": 5.3, "mean_absolute_difference_in_changes_between_members_as_percent_of_their_mean_size": 13.6}, "PBE0-D4 against rev-vdW-DF2": {"on_each_member's_sign": {"agree": 4, "disagree": 0}, "on_each_pair's_order": {"agree": 5, "disagree": 0, "too_close_to_tell": 1}, "mean_difference": -38.2, "mean_absolute_difference_as_percent_of_the_mean_size": 9.6, "mean_absolute_difference_in_changes_between_members_as_percent_of_their_mean_size": 49.5}}}]}